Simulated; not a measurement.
{"formula": "Sc2Zr", "space_group": "C2/m", "property": "electric field gradients and quadrupole couplings", "method": {"name": "r²SCAN", "program": "dft", "known_error": "In our tests on 74 crystals, none a known magnet or with a U, 83 quadrupole couplings lay typically 10% from the measured ones, but small ones can be far off, and in four salts with nearly degenerate d orbitals Fe's Mössbauer splittings were mostly 1.6 to 3 times too large."}, "notes": ["The gradients are for atoms at rest. Vzz is the tensor's principal value of largest size. A coupling is the size of eQVzz/h, for the isotope's tabulated quadrupole moment Q (Stone, IAEA, INDC(NDS)-0833, 2021). A site's number counts its element's sites in the structure's order.", "The gradients are those of the magnetic state, whose order, uneven filling of the orbitals or slight distortion can give a site a gradient or an asymmetry that the structure's symmetry forbids. Where it makes a site's atoms differ, the largest is given. An NQR line leaves out the hyperfine field of that order, which would split it."], "caution": "Some of these results are doubtful; see the notes after them.", "structure": {"cell": {"a": 11.871, "b": 3.283, "c": 7.671, "beta": 102.93}, "sites": [["Sc", "4i", 0.0319, 0, 0.3069], ["Sc", "4i", 0.3582, 0, 0.9758], ["Zr", "4i", 0.3049, 0, 0.3688]], "relaxed_in": "r²SCAN", "starting_structure": "a calculated one from the Alexandria database"}, "values": {"sites": {"Sc1": {"Vzz_1e21_V_per_m2": -1.52, "asymmetry": 0.33, "Vzz_axis": "at 34° to its shortest bond (to Zr)", "isotope": "45Sc", "quadrupole_coupling_size_MHz": 8.08, "highest_NQR_line_MHz": 1.71}, "Sc2": {"Vzz_1e21_V_per_m2": 2.04, "asymmetry": 0.16, "Vzz_axis": "at 40° to its shortest bond (to Sc)", "isotope": "45Sc", "quadrupole_coupling_size_MHz": 10.8, "highest_NQR_line_MHz": 2.32}, "Zr": {"Vzz_1e21_V_per_m2": 5.34, "asymmetry": 0.6, "isotope": "91Zr", "quadrupole_coupling_size_MHz": 22.7, "highest_NQR_line_MHz": 6.43}}}, "ground_state": {"method": "r²SCAN", "program": "dft", "energy_above_hull_meV_per_atom": 17, "magnetic_order": "ferromagnetic", "kind_of_order_is_decided_in_this_method": false}, "notes_on_the_results": {"notes": ["At Zr, a coarser mesh of k-points may change the gradient by up to a quarter, or by 0.04 × 10²¹ V/m² where it is small.", "The remaining notes are on the crystal's structure and ground state.", "Another structure of this formula, one from the Materials Project in space group C2/m too but with its atoms arranged differently, lies 12 meV per atom below the crystal.", "The magnetic order is undecided, since the lowest states are too close to rank with confidence. DFT often gives a metal weak moments that the real one lacks, so this one's may not be real."]}, "run_times": {"this_property": ["r²SCAN single point with electric field gradients, 2 runs (6 atoms, spin-polarised): 97 s (3,240 k-points) and 1.8 min (1,500 k-points) on 16 vCPUs."]}}